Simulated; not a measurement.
{"formula": "Ag2SnTe2Se", "space_group": "Cmc2_1", "property": "point defect", "of": {"defect": "interstitial H"}, "method": {"name": "r²SCAN+rVV10 supercell at one k-point, searched from several starting structures in PBEsol, corrected for its size, and set against HSE06's band edges", "program": "VASP 6.6.1, with our DFT code for the band edges and the permittivity, and pydefect 0.10.1 for the correction", "known_error": "Hydrogen's levels were 0.07 eV from measured ones on average in eight semiconductors; formation energies were 0.5 eV off for Schottky and Frenkel pairs, nearly all in halides, and a like calculation of neutral oxygen vacancies was 0.8 eV off."}, "notes": ["Charges from +1 to −1 were calculated, in a supercell of 48 atoms whose images lie 10.5 Å apart. There, at one mean-value k-point, away from Γ, VASP relaxed twelve defect structures with PBEsol, and then, with r²SCAN+rVV10, the best at each charge that the defect held. A relaxation stops, often at its first step in the second functional, once it is predicted to gain under 4 meV more in the first or 8 meV in the second, and that gain is counted. One that runs out of steps may have up to 50 meV left. The size correction (after Kumagai and Oba) uses a static permittivity of 12.0 to 14.3 by axis, from our DFT code's perturbation theory with r²SCAN. That functional gives this crystal a direct gap of only 0.20 eV, so the permittivity is a rough one, from a coarse k-mesh that avoids the points of high symmetry.", "H₂ is taken as no richer than at 1000 K and 1 bar, and all else is at 0 K.", "The remaining notes are on the crystal's structure and ground state.", "The ground state's two gaps alone don't show whether spin–orbit coupling has inverted the bands.", "r²SCAN+rVV10 puts Cu's and Ag's filled d levels too high, so such a compound's gap is typically 0.6 to 1.1 eV too narrow, and can close."], "caution": "Some of these results are doubtful; see the notes after them.", "values": {"host_band_gap_eV": 0.54, "stable_charges": [1, -1], "further_charges_may_be_stable": true, "transition_levels": [{"charges": "+1/-1", "above_valence_band_eV": 0.52, "below_conduction_band_eV": 0.01}], "formation_energy_with_fermi_level_at_valence_band_top_eV": {"+1": 1.05, "0": 1.58, "-1": 2.1}, "formation_energy_with_fermi_level_in_mid_gap_eV": 1.32, "growth_for_these_energies": {"favours_the_defect": "most", "chemical_potentials_from_elements_at_0_K_eV": {"H": -0.71}, "in_equilibrium_with": ["H₂ gas at 1000 K and 1 bar"]}}, "structure": {"cell": {"a": 13.449, "b": 7.629, "c": 7.246}, "sites": [["Ag", "8b", 0.1559, 0.1683, 0], ["Sn", "4a", 0, 0.3402, 0.494], ["Te", "8b", 0.1681, 0.1746, 0.379], ["Se", "4a", 0, 0.3385, 0.8631]], "relaxed_in": "r²SCAN+rVV10", "starting_structure": "a calculated one from the Alexandria database"}, "ground_state": {"method": "r²SCAN+rVV10", "program": "our DFT code", "energy_above_hull_meV_per_atom": 58, "magnetic_order": "none"}, "notes_on_the_results": {"notes": ["Aligned by the mean electrostatic potential, HSE06's valence-band top lies 0.27 eV below r²SCAN+rVV10's, and its conduction-band bottom 0.11 eV above r²SCAN+rVV10's, whose gap is 0.15 eV with the supercell's settings. These values leave out spin–orbit coupling, which narrows the ground state's gap by 0.09 eV. Unless it is said below, a deep level stays put while those edges move, so its depth changes by that edge's shift.", "The level (+1/−1) takes more than one electron at once, but there the charge 0 lies 0.01 eV higher, so near that a negative U isn't shown.", "At a charge of +1, it has 1 Te at 1.73 Å and 1 Ag at 2.06 Å. At a charge of −1, it has 1 Te at 1.73 Å, and one Te atom has moved 0.9 Å towards it.", "At a charge of −1 at least one starting structure didn't settle, or rearranged the whole cell, and is left out. Not every starting structure settled in the search for a distortion that traps an electron at a charge of +1, so a lower state at a charge of 0 may have been missed.", "The level (+1/−1) lies so near the conduction-band bottom that the charge −1 may not be stable. Only its likeliest places were calculated, so a lower one may have been missed. Only the nearest neighbours are listed, so longer bonds may be left out."]}, "run_times": {"this_property": ["Our DFT code, r²SCAN single point, 2 runs (12 atoms): 32 s (36 k-points) and 43 s (5×5×5 k-mesh) on 4 vCPUs (Intel Xeon).", "Our DFT code, r²SCAN single point with band energies, 2 runs (12 atoms, 72 k-points): 37 s (bands at 11 k-points) and 3.5 min (bands at 76 k-points) on 4 vCPUs.", "Our DFT code, HSE06 single point with band energies, 2 runs (12 atoms, 48 k-points): 4.6 min (bands at 2 k-points) and 5.1 min (bands at 4 k-points) on 16 vCPUs (AMD EPYC).", "Our DFT code, HSE06 single point (12 atoms, 48 k-points): 3.4 min on 16 vCPUs (AMD EPYC).", "Our DFT code, r²SCAN single point with band energies (12 atoms, 64 k-points, bands at 4 k-points): 21 s on 4 vCPUs (AMD EPYC).", "Our DFT code, r²SCAN DFPT permittivity and Born charges with their ground state (12 atoms, 3×3×3 k-mesh): 3.4 min on 16 vCPUs (AMD EPYC).", "Our DFT code, r²SCAN DFPT Γ-point phonons with their ground state (12 atoms, 3×3×3 k-mesh): 40 min on 16 vCPUs (AMD EPYC).", "pydefect, finite-size charge corrections, 12 runs: 2 to 3 s each on 4 vCPUs (AMD EPYC), summing to 27 s.", "Its runs, timed or not, include those on the perfect crystal, and any on an element, but not those behind its hull of competing phases."]}}